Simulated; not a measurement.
{"series": "Si3H8* → SiH3SiH2SiH2* + H* on CsCl-type RuSi(110)", "what_changes": "the layer that covers the face", "about": "These values are gathered from the members' own records, and the series may have further members that aren't given here. A pair of members is compared in the methods that have both. The methods disagree on it if two put it in opposite orders, each by more than any stated margin, and it's otherwise too close to tell if one is within that margin. Signs are counted likewise. A percentage is null where the mean size is within the margin. Agreement between methods doesn't show that they're right.", "quantities": [{"quantity": "the top above the free molecule, in eV", "methods_and_checks": ["Plane-wave PAW DFT. rev-vdW-DF2 made the structures and vibrations, from starts that learned potentials proposed, and r²SCAN+rVV10, optB88-vdW and RPBE are single points on those structures. optB88-vdW is close kin to rev-vdW-DF2, so their agreement shows little. RPBE has no dispersion, so it binds large fragments too weakly, to the slab and to each other. A star marks what is adsorbed. Energies are electronic, with no zero-point energy unless they say so. PET-MAD ran with D3 dispersion. A covered cell keeps its whole layer, and no barrier to getting through that is counted. Against 15 barriers of small molecules on Ru, Rh, Ir and NiAl, derived from measurements (three are those of functionals that match molecular beams, one of them RPBE), the mean absolute error was 0.41 eV (46% of the mean size) in rev-vdW-DF2, 0.50 (55%) in r²SCAN+rVV10, 0.35 (39%) in optB88-vdW and 0.16 (18%) in RPBE. On average rev-vdW-DF2 put the 7 from the gas 0.56 eV (77%) too low, the 5 splittings on the surface 0.29 eV (31%) too low and the 3 recombinations 0.28 eV (22%) too high. In rev-vdW-DF2, 29 differences between them of over 0.2 eV (0.87 on average) were 58% off, and 86% had the right sign. So rev-vdW-DF2 missed our pass mark (0.2 eV and 25%, with differences under 50% off and 85% right in sign). RPBE met it. Trends between faces are barely tested. No measured case had a halogen, a precursor or a large ligand, or was on Mo or a silicide. That check is of clean faces. Among spectators only two values were checked, water's binding among O on Ru and CO's barrier to burning among O on Rh (with 0.44 of a layer, against the measured 0.5), and the mean absolute error was 0.18 eV (20% of the mean size) in rev-vdW-DF2, 0.33 (37%) in r²SCAN+rVV10, 0.18 (21%) in optB88-vdW and 0.27 (30%) in RPBE. These are too few for a pass."], "members": [{"member": "none", "rev-vdW-DF2": -3.13, "r²SCAN+rVV10": -3.46, "optB88-vdW": -2.83, "RPBE": -1.58}, {"member": "tmm*, 2 in the cell, or 2.1 a nm² (tmm is trimethylenemethane, C4H6)", "note": "Its own record lists doubts.", "rev-vdW-DF2": -2.44, "r²SCAN+rVV10": -2.71, "optB88-vdW": -2.11, "RPBE": -0.27}, {"member": "PF3*, 3 in the cell, or 3.1 a nm²", "note": "Its own record lists doubts.", "rev-vdW-DF2": -2.3, "r²SCAN+rVV10": -2.68, "optB88-vdW": -1.79, "RPBE": 0.04}, {"member": "CO*, 6 in the cell, or 6.2 a nm²", "note": "Its own record lists doubts.", "rev-vdW-DF2": -0.6, "r²SCAN+rVV10": -0.8, "optB88-vdW": -0.5, "RPBE": 0.86}, {"member": "Cl*, 7 in the cell, or 7.2 a nm²", "note": "The saddle's mode hardly changes the reacting Si–H distance, so it's mainly another motion, such as a turn, a slide or an approach to the slab. Its own record lists doubts. ", "rev-vdW-DF2": -1.13, "r²SCAN+rVV10": -1.06, "optB88-vdW": -1.01, "RPBE": 0.89}, {"member": "F*, 12 in the cell, or 12.3 a nm²", "note": "Its own record lists doubts. ", "rev-vdW-DF2": -0.91, "r²SCAN+rVV10": -0.95, "optB88-vdW": -0.87, "RPBE": 0.57}, {"member": "O*, 12 in the cell, or 12.3 a nm²", "note": "Its own record lists doubts. ", "rev-vdW-DF2": 0.09, "r²SCAN+rVV10": 0.09, "optB88-vdW": 0.01, "RPBE": 1.45}, {"member": "Si*, 14 in the cell, or 14.4 a nm²", "note": "Its own record lists doubts.", "rev-vdW-DF2": 0.18, "r²SCAN+rVV10": 0.26, "optB88-vdW": 0.12, "RPBE": 1.09}], "agreement": {"margin": 0.05, "all methods but RPBE": {"on_each_member's_sign": {"agree": 7, "disagree": 0, "too_close_to_tell": 1}, "on_each_pair's_order": {"agree": 27, "disagree": 0, "too_close_to_tell": 1}}, "all methods": {"on_each_member's_sign": {"agree": 3, "disagree": 3, "too_close_to_tell": 2}, "on_each_pair's_order": {"agree": 24, "disagree": 2, "too_close_to_tell": 2}}, "r²SCAN+rVV10 against rev-vdW-DF2": {"on_each_member's_sign": {"agree": 8, "disagree": 0}, "on_each_pair's_order": {"agree": 27, "disagree": 0, "too_close_to_tell": 1}, "mean_difference": -0.134, "mean_absolute_difference_as_percent_of_the_mean_size": 12.7, "mean_absolute_difference_in_changes_between_members_as_percent_of_their_mean_size": 15.0}, "optB88-vdW against rev-vdW-DF2": {"on_each_member's_sign": {"agree": 7, "disagree": 0, "too_close_to_tell": 1}, "on_each_pair's_order": {"agree": 28, "disagree": 0}, "mean_difference": 0.157, "mean_absolute_difference_as_percent_of_the_mean_size": 14.3, "mean_absolute_difference_in_changes_between_members_as_percent_of_their_mean_size": 16.7}, "RPBE against rev-vdW-DF2": {"on_each_member's_sign": {"agree": 4, "disagree": 3, "too_close_to_tell": 1}, "on_each_pair's_order": {"agree": 25, "disagree": 2, "too_close_to_tell": 1}, "mean_difference": 1.66, "mean_absolute_difference_as_percent_of_the_mean_size": 123.3, "mean_absolute_difference_in_changes_between_members_as_percent_of_their_mean_size": 38.4}}}]}